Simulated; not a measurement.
{"formula": "TlSbTeSe", "space_group": "R3m", "property": "phonon spectrum", "method": {"name": "harmonic phonons by finite displacements in r²SCAN+rVV10", "program": "The DFT code for the forces and phonopy 4.13 for the interpolation, with our own scripts for the force constants and sums", "known_error": "In our tests of r²SCAN on insulators without moments, the highest optical frequency at Γ, without any longitudinal shift, was typically 1.3% from the measured one (91 crystals) and the entropy at 298 K 1.2% (62), with nine in ten within about 6 and 4%, but one soft polar mode was 30% too low."}, "notes": ["The force constants are from frozen waves at 4 distinct wavevectors, on a superlattice that is at least 8 Å across.", "The band gap in r²SCAN+rVV10 is too small for Born charges, so the LO–TO splitting is left out near Γ, and the top of each band of modes may be too low. So may the highest frequency, and any gap between the bands may be too wide or not be real.", "On a superlattice under 10 Å across the displacements may be off by 5% or more, since it has few of the long waves on which they rest.", "The sums over the modes are given whether or not the crystal survives to each temperature, and leave out anharmonicity and thermal expansion.", "An instability between the calculated wavevectors could be missed, as could a weak one to a uniform strain.", "The Debye temperature is that of a Debye spectrum with the same mean frequency, and can lie far from the usual one, which rests on the sound waves.", "The dispersion's lines are in the reciprocal axes of the conventional cell, and run from Γ up to the wave that doubles the primitive cell. A point with * is interpolated, which is least sure for the lowest branches, and can make a real mode imaginary. On a superlattice under 10 Å across, a low mode with * can be off by half or more, as one was in our test of HfVGe. Without the LO–TO splitting, its longitudinal modes may be too low at ζ = 0, and any interpolated point is less sure.", "Wavevectors q are in the reciprocal axes of the conventional cell.", "The vibrations are calculated without spin–orbit coupling, which can shift them with such heavy atoms.", "The remaining notes are on the crystal's structure and ground state.", "Without spin–orbit coupling, a narrow gap in r²SCAN+rVV10 of a compound of Sb, Te, Hg or Tl can be too wide as well as too narrow.", "With spin–orbit coupling a gap in r²SCAN+rVV10 is usually too narrow, so it needn't be nearer the real one than the gap without."], "caution": "Some of these results are doubtful; see the notes after them.", "values": {"has_imaginary_modes": false, "highest_frequency_cm-1": 174, "optical_frequencies_at_gamma_cm-1": [47, 47, 53, 53, 54, 118, 118, 126, 151], "frequencies_at_zone_boundary_cm-1": {"q = (0, 0, 3/2)": [29, 29, 37, 37, 45, 61, 84, 84, 117, 117, 135, 174], "q = (0, 1/2, 1)": [32, 34, 40, 42, 51, 68, 72, 81, 108, 114, 126, 138], "q = (1/2, 0, 1/2)": [36, 39, 48, 51, 56, 78, 82, 92, 107, 111, 126, 149]}, "dispersion_cm-1": {"(ζ, 0, 0)": {"ζ = 0": [0, 0, 0, 47, 47, 53, 53, 54, 118, 118, 126, 151], "ζ = 3/8*": [34, 37, 45, 49, 55, 79, 82, 94, 105, 108, 120, 142], "ζ = 3/4*": [30, 32, 44, 45, 55, 79, 84, 101, 106, 112, 125, 145], "ζ = 9/8*": [27, 30, 40, 43, 50, 62, 80, 86, 113, 115, 127, 162], "ζ = 3/2": [32, 34, 40, 42, 51, 68, 72, 81, 108, 114, 126, 138]}, "(ζ, ζ, 0)": {"ζ = 0": [0, 0, 0, 47, 47, 53, 53, 54, 118, 118, 126, 151], "ζ = 1/6*": [26, 36, 41, 51, 56, 80, 90, 97, 103, 106, 116, 133], "ζ = 1/4*": [35, 40, 43, 51, 61, 87, 91, 97, 99, 112, 121, 128], "ζ = 1/3*": [35, 40, 43, 56, 69, 93, 97, 100, 103, 105, 108, 122], "ζ = 1/2": [32, 34, 40, 42, 51, 68, 72, 81, 108, 114, 126, 138]}, "(0, 0, ζ)": {"ζ = 0": [0, 0, 0, 47, 47, 53, 53, 54, 118, 118, 126, 151], "ζ = 3/8*": [10, 10, 16, 46, 46, 57, 58, 58, 118, 118, 125, 156], "ζ = 3/4*": [19, 19, 30, 43, 43, 61, 69, 69, 118, 118, 127, 164], "ζ = 9/8*": [25, 25, 40, 40, 41, 62, 79, 79, 118, 118, 132, 171], "ζ = 3/2": [29, 29, 37, 37, 45, 61, 84, 84, 117, 117, 135, 174]}}, "density_of_states": {"bin_width_cm-1": 10, "percent_of_modes": [0, 0, 3, 16, 11, 9, 5, 5, 10, 8, 11, 10, 5, 4, 2, 1, 0, 0]}, "mean_frequency_cm-1": 79, "mean_frequency_by_element_cm-1": {"Tl": 44, "Sb": 81, "Te": 91, "Se": 100}, "debye_temperature_of_the_mean_frequency_K": 151, "widest_gap_cm-1": 0, "zero_point_energy_meV_per_atom": 14.7, "vibrational_free_energy_meV_per_atom": {"50 K": 12, "100 K": 2, "200 K": -34, "298 K": -83, "600 K": -276, "1000 K": -592}, "vibrational_entropy_J_per_K_mol_atoms": {"50 K": 12.5, "100 K": 26.1, "200 K": 42.3, "298 K": 52.0, "600 K": 69.3, "1000 K": 82.1}, "isochoric_heat_capacity_J_per_K_mol_atoms": {"50 K": 16.4, "100 K": 22.1, "200 K": 24.2, "298 K": 24.6, "600 K": 24.9, "1000 K": 24.9}, "isochoric_specific_heat_at_298_K_J_per_g_K": 0.185, "mean_on_site_force_constant_N_per_m": {"Tl": 27, "Sb": 57, "Te": 68, "Se": 49}, "rms_displacement_along_one_axis_at_298_K_Å": {"Tl": 0.152, "Sb": 0.142, "Te": 0.108, "Se": 0.122}, "rms_displacement_along_one_axis_at_0_K_Å": {"Tl": 0.045, "Sb": 0.047, "Te": 0.041, "Se": 0.049}, "rms_displacement_by_axis_at_298_K_Å": {"Tl": {"c": 0.152, "perpendicular to c": 0.153}, "Sb": {"c": 0.149, "perpendicular to c": 0.138}, "Te": {"c": 0.118, "perpendicular to c": 0.102}, "Se": {"c": 0.126, "perpendicular to c": 0.121}}}, "structure": {"cell": {"a": 4.296, "c": 23.159}, "sites": [["Tl", "3a", 0, 0, 0], ["Sb", "3a", 0, 0, 0.4853], ["Te", "3a", 0, 0, 0.2274], ["Se", "3a", 0, 0, 0.75]], "relaxed_in": "r²SCAN+rVV10", "starting_structure": "a calculated one from the Open Quantum Materials Database"}, "ground_state": {"method": "r²SCAN+rVV10", "program": "dft", "energy_above_hull_meV_per_atom": 5, "magnetic_order": "none"}, "notes_on_the_results": {"notes": ["With so small a gap the electrons are smeared by 0.15 eV, as a metal's are, which can put some of them across it.", "The zone's boundary is listed only where a wave doubles the cell. The softest mode there has 46% of its kinetic energy on Sb, 22% on Tl, 21% on Te and 10% on Se, and moves the atoms mostly perpendicular to c. Sb moves furthest.", "The spectrum has no gap wider than 6 cm⁻¹."]}, "run_times": {"this_property": ["r²SCAN+rVV10 single point (4 atoms, 1,568 k-points): 41 s on 4 vCPUs (Intel Xeon).", "r²SCAN+rVV10 single point, 28 runs: from 28 s to 3.5 min (both of those: 8 atoms, 784 k-points) on 16 vCPUs, summing to 32 min.", "phonopy, phonon spectrum and thermal properties from given force constants (4 atoms): 1 s on 4 vCPUs (Intel Xeon).", "phonopy, phonon density of states from given force constants (4 atoms): 1 s on 4 vCPUs (Intel Xeon).", "phonopy, phonon dispersion from given force constants (4 atoms): 2 s on 4 vCPUs (Intel Xeon).", "Together these used 8.6 vCPU-hours."]}}